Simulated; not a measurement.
{"formula": "La3Co7Cu2", "space_group": "R-3m", "property": "magnetic ground state among collinear orders", "method": {"name": "r²SCAN", "program": "dft", "known_error": "On metals of V to Ni other than oxides and halides in our tests, it told rightly whether a magnet has a net moment or is an antiferromagnet in 82 of 96, made strong magnets' net moments 14% too large on average, and gave moments to 13 of 22 that have no magnetic order. Its competing phases and elements may have used any of our builds. Put on one zero, their energies agreed within 0.13 meV per atom in nine of ten, but about one magnetic run in fifty ended in another state."}, "notes": ["The moments are spins alone, and a site's is that within a sphere whose radius is about 0.4 of its atom's shortest bond.", "A label such as La2 counts that element's sites, in the structure's order.", "r²SCAN puts the magnetic metals Cr, Fe and Co too low in energy beside many of their compounds, so one that has been made can seem unstable, most of all where that element is among its competing phases.", "Plain r²SCAN's moments in the antiferromagnetic metals that we tested were about right where the measured ones are large, but 1 to 2 μB too high where those are about 2 μB or less. Plain r²SCAN also gives moments, small or large, to many metals that have no magnetic order."], "caution": "Some of these results are doubtful; see the notes after them.", "values": {"magnetic_order": "antiferromagnetic", "kind_of_order_is_decided_in_this_method": false, "net_moment_μB_per_formula_unit": 0.0, "site_moments_μB": {"La2": [0.29, -0.29], "Co1": [1.55, -1.55], "Co2": [1.66, -1.66]}, "list_of_orders": [{"order": "the ground state's order (spins opposed in none of the Co1–Co2 pairs at 2.75 Å and all of the Co2–Co2 pairs at 4.21 Å)", "energy_meV_per_magnetic_atom": -1.9}, {"order": "parallel spins", "energy_meV_per_magnetic_atom": 0}, {"order": "spins opposed in half of the Co1–Co2 pairs at 2.75 Å and none of the Co2–Co2 pairs at 4.21 Å", "energy_meV_per_magnetic_atom": 3.1}]}, "structure": {"cell": {"a": 4.991, "c": 26.773}, "sites": [["La", "3a", 0, 0, 0], ["La", "6c", 0, 0, 0.1372], ["Co", "3b", 0, 0, 0.5], ["Co", "18h", 0.1651, 0.8349, 0.4116], ["Cu", "6c", 0, 0, 0.3323]], "relaxed_in": "r²SCAN", "starting_structure": "a calculated one from the Alexandria database"}, "ground_state": {"method": "r²SCAN", "program": "dft", "energy_above_hull_meV_per_atom": 84}, "notes_on_the_results": {"notes": ["By their coarse meshes of k-points, the list's energies can be several meV off.", "The magnetic order is undecided, since the lowest states are too close to rank with confidence. One of them has a net moment of 8.4 μB per formula unit, and the values are for another. Spins are parallel out to 2.76 Å, and opposed in all of the Co2–Co2 pairs at 4.19 Å and in none at 4.32 Å. The spins form (001) layers 2.4 to 4.2 Å apart, three up and three down.", "This is the lowest state found from 22 collinear starts. The list's distances and energies, per Co, are from rougher runs with fewer k-points, on the structure relaxed from parallel spins. With the two compared states relaxed and with the full k-points, this state lies 1.5 meV per Co below parallel spins. The list leaves out further states, from +5.0 up."]}}